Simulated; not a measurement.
{"formula": "Hf2InC", "space_group": "P6_3/mmc", "property": "sound speeds, the Debye temperature, and rough estimates of the thermal conductivity", "method": {"name": "Christoffel's equation for sound, starting from the crystal as relaxed in r²SCAN", "program": "VASP 6.6.1", "run_in": "r²SCAN", "by_quantity": ["Debye temperature, longitudinal speed of sound, transverse speed of sound: r²SCAN, from the elastic constants"], "in_general": "The elastic constants, from strained cells in the ground state's own method, give the speeds and the Debye temperature. Cahill's model gives the conductivity of a glass, and Slack's formula a rough one for the crystal, with no scattering calculated and the anharmonicity guessed from Poisson's ratio. In our test on 51 measured crystals, with r²SCAN's elastic constants, Slack's was typically off by a factor of 2.6, either way. The ground state's own program gives the stresses. Our own scripts fit the elastic constants to them, and apply the published formulas."}, "values": {"longitudinal_sound_speed_of_a_polycrystal_in_km/s": 4.92, "shear_sound_speed_of_a_polycrystal_in_km/s": 2.98, "Debye_mean_of_the_sound_speeds_in_km/s": 3.29, "highest_sound_speed_in_any_direction_in_km/s": 5.11, "lowest_sound_speed_in_any_direction_in_km/s": 2.8, "acoustic_impedance_of_a_polycrystal_in_MRayl": 56.2, "Debye_temperature_from_the_elastic_constants_in_K": 377, "least_lattice_thermal_conductivity_at_300_K_by_Cahill's_model_in_W/(m_K)": 0.82, "lattice_thermal_conductivity_at_300_K_by_Slack's_formula_in_W/(m_K)": null}, "structure": {"cell": {"a": 3.313, "c": 14.779}, "sites": [["Hf", "4f", "1/3", "2/3", 0.5823], ["In", "2c", "1/3", "2/3", 0.25], ["C", "2a", 0, 0, 0]], "relaxed_in": "r²SCAN", "starting_structure": "a calculated one from the Materials Project"}, "notes_on_the_results": {"notes": ["Sound, from the elastic constants by VASP's r²SCAN: in a polycrystal 4.92 km/s lengthwise and 2.98 in shear, from a bulk modulus of 141 GPa, a shear modulus of 102 GPa and a density of 11.44 g/cm³. Its acoustic impedance is 56.2 MRayl.", "The three waves' speeds in km/s are 5.11, 3.16 and 2.80 along a; 4.79, 2.80 and 2.80 along c. Over all directions they range from 2.80 to 5.11.", "Debye temperature: 377 K, from a mean speed of 3.29 km/s, which is over the single crystal's directions and weights the slowest waves most.", "Cahill's model gives 0.82 W/(m K) at 300 K for the conductivity that its lattice would have as a glass, which is roughly the least that it could have.", "In r²SCAN it is a metal, whose electrons carry and scatter heat, so Slack's estimate is left out."]}, "run_times": {"this_calculation": ["The learned potential PET-OMat, finite-difference Hessian to precondition DFT's relaxation, 4 runs (8 atoms): 10 to 12 s each on 4 vCPUs (AMD EPYC), summing to 44 s.", "VASP, r²SCAN relaxation in a fixed cell for the elastic constants, 2 runs (8 atoms, 2,000 k-points, 3 steps): 6.4 to 8.3 min each on 16 vCPUs.", "VASP, r²SCAN relaxation in a fixed cell for the elastic constants, 2 runs (8 atoms, 2,000 k-points, 3 steps): 19 to 32 min each on 32 vCPUs (AMD EPYC).", "Together these used 31 vCPU-hours."]}}